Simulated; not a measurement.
{"formula": "MnBrCl", "space_group": "C2/m", "property": "magnetic ground state among collinear orders", "method": {"name": "r²SCAN+U+rVV10 (U = 1.7 eV on Mn)", "program": "dft", "known_error": "On oxides and halides with a U in our tests, it told rightly whether a magnet has a net moment or is an antiferromagnet in 158 of 184, missed measured ordered moments by 0.3 μB on average, and gave an order to 10 of 11 that really have none. Its competing phases and elements may have used any of our builds. Put on one zero, their energies agreed within 0.13 meV per atom in nine of ten, but about one magnetic run in fifty ended in another state."}, "notes": ["The moments are spins alone, and a site's is that within a sphere whose radius is about 0.4 of its atom's shortest bond.", "In our tests on five chlorides and bromides, the gap in r²SCAN with a U was up to 1.5 eV too narrow."], "caution": "Some of these results are doubtful; see the notes after them.", "values": {"magnetic_order": "antiferromagnetic", "kind_of_order_is_decided_in_this_method": true, "net_moment_μB_per_formula_unit": 0.0, "site_moments_μB": {"Mn": [4.5, -4.5], "Cl": [0.07, -0.07]}, "list_of_orders": [{"order": "the ground state's order (spins opposed in none of the Mn–Mn pairs at 3.72 Å, none at 3.78 Å, all at 3.82 Å, half at 6.07 Å and all at 7.06 Å)", "energy_meV_per_magnetic_atom": -1.0}, {"order": "spins opposed in none of the Mn–Mn pairs at 3.72 Å, none at 3.78 Å, none at 3.82 Å, all at 6.07 Å and all at 7.06 Å", "energy_meV_per_magnetic_atom": -0.7}, {"order": "spins opposed in none of the Mn–Mn pairs at 3.72 Å, none at 3.78 Å, all at 3.82 Å, half at 6.07 Å and none at 7.06 Å", "energy_meV_per_magnetic_atom": -0.6}, {"order": "parallel spins", "energy_meV_per_magnetic_atom": 0}, {"order": "spins opposed in all of the Mn–Mn pairs at 3.72 Å, none at 3.78 Å, none at 3.82 Å, half at 6.07 Å and all at 7.06 Å", "energy_meV_per_magnetic_atom": 1.0}]}, "structure": {"cell": {"a": 13.605, "b": 3.78, "c": 6.514, "beta": 116.74}, "sites": [["Mn", "4i", 0.2497, 0, 0.2465], ["Br", "4i", 0.378, 0, 0.7022], ["Cl", "4i", 0.1383, 0, 0.8093]], "relaxed_in": "r²SCAN+U+rVV10 (U = 1.7 eV on Mn)", "starting_structure": "a calculated one from the Alexandria database"}, "ground_state": {"method": "r²SCAN+U+rVV10", "program": "dft", "energy_above_hull_meV_per_atom": 2}, "notes_on_the_results": {"notes": ["By their coarse meshes of k-points, the list's energies can be several meV off.", "Spins are parallel out to 3.78 Å, and opposed in all of the Mn–Mn pairs at 3.80 Å.", "This is the lowest state found from 17 collinear starts. The list's distances and energies, per Mn, are from rougher runs with fewer k-points, on the structure relaxed from parallel spins. With the two compared states relaxed and with the full k-points, this state lies 1.2 meV per Mn below parallel spins. The list leaves out further states, from +1.1 up."]}}